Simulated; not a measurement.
{"formula": "BaWO4", "space_group": "I4_1/a", "property": "the electronic and static permittivities, Born charges and optical vibrations at Γ", "method": {"name": "the dielectric response, starting from the crystal as relaxed in PBE+U (U = 6.2 eV on W)", "program": "our DFT code", "run_in": "PBE+U", "as_run": ["Our DFT code calculated the response to a field and the vibrations at Γ by perturbation theory in PBE+U, for the relaxed crystal."], "by_quantity": ["birefringence: PBE+U, of the electrons alone, at long wavelengths; in size", "refractive index: PBE+U, of the electrons alone, at long wavelengths"], "in_general": "Perturbation theory gives the electronic permittivity and, except in most magnets, the Born charges. Where it can't take the ground state's functional, another stands in. Harmonic vibrations give the ions' part. Against measurements, r²SCAN's electronic permittivity was typically 5% off (HSE06's 2%), at worst 31% high or 66% low, and the top frequency 3%. Across 120 crystals, r²SCAN's static permittivity was typically 4% off below 20, and 21% above. Our DFT code gives the electrons' response and force constants. A repeat uses VASP. Our own scripts take slopes where runs give only forces or Berry phases, impose symmetry and sum rules, find the modes, and apply Gonze and Lee's formulas."}, "notes": ["Our DFT code calculated the response to a field and the vibrations at Γ by perturbation theory in PBE+U, for the relaxed crystal."], "values": {"electronic_permittivity": 3.38, "static_permittivity": 9.9, "refractive_index": 1.839, "birefringence": 0.003, "lowest_optical_vibration_at_Γ_in_cm⁻¹": 63, "highest_vibration_at_Γ_without_the_longitudinal_shift_in_cm⁻¹": 902, "highest_vibration_at_Γ_with_the_longitudinal_shift_in_cm⁻¹": 902}, "structure": {"origin_choice": 2, "cell": {"a": 5.703, "c": 12.81}, "sites": [["Ba", "4a", 0, 0.25, 0.125], ["W", "4b", 0, 0.25, 0.625], ["O", "16f", 0.1245, 0.0192, 0.7031]], "relaxed_in": "PBE+U (U = 6.2 eV on W)", "starting_structure": "a calculated one from the Materials Project"}, "notes_on_the_results": {"notes": ["Electronic permittivity ε∞, with the ions held: 3.39 in the plane of a and b and 3.38 along c, with a mean of 3.38. Well below the gap and above the vibrations, the mean gives a refractive index of 1.839, and the birefringence is 0.003, with the lower index for a field along c.", "Born charges in e, as means over directions: Ba +3.03, W +4.04, O −1.77 (principal values −3.22, −1.17 and −0.91).", "Static permittivity, with the ions free and the cell held: 10.4 in the plane of a and b and 8.86 along c, with a mean of 9.86. Of the 6.48 that the ions add to the mean, 3.54 comes from the vibration at 100 cm⁻¹ (kinetic energy 54% Ba, 27% O and 18% W) and 1.21 from that at 101 cm⁻¹ (64% Ba and 30% W). The polar vibrations' mean frequency, weighted by what each adds and taken over inverse squares, is 114 cm⁻¹.", "Optical vibrations at Γ, without the longitudinal shift, run from 63 to 902 cm⁻¹, and number 33. The lowest one's kinetic energy is 74% W, 15% O and 11% Ba, and the highest one's 100% O. With the field that a long polar wave brings, the polar vibrations reach 867 cm⁻¹ at most, so the highest frequency is still the 902 of one that isn't polar."]}, "run_times": {"this_calculation": ["Our DFT code, PBE+U DFPT Γ-point phonons, permittivity and Born charges with their ground state (12 atoms, 4×4×4 k-mesh): 54 s on 16 vCPUs (Intel Xeon)."]}}